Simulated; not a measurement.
{"property": "segregation of a dopant, solute or vacancy to a planar fault", "host": "Au", "host_structure": "fcc", "fault": "intrinsic stacking fault on (1 1 1)", "guest": "Pb on a site of Au", "series": ["Guests on sites of Au at the intrinsic stacking fault on (1 1 1) in fcc Au"], "definition": "A segregation energy is that of the cell with the guest at a site, less that with it at the reference, 13.1 Å from the fault's middle. A negative one means that the fault binds the guest.", "method": "r²SCAN in VASP 6.6.1, with plane waves and PAW, in a fixed periodic cell of 132 sites, in which the faults lie 26 Å apart and the guest 10.1 Å from its images. The learned potential PET-MAD, which knows no charge, relaxed 15 starts, with the guest or its neighbours pushed off each site. r²SCAN relaxed every atom, from each ideal site, with no shake to break a start's symmetry. It took the PAW files Au and Pb_d, and our own optimiser moved the atoms. Any Bader charges are critic2's, on VASP's grid, and any moments are within the PAW spheres. The plane waves had a cutoff of 350 eV, with Gaussian smearing of 0.2 eV, and energies are taken to zero width. It was relaxed on 4×4×1 k-points, and its energy is on 6×6×2. Each final structure was run with and without spin, on the coarser mesh, and the lower state kept. PBEsol and RPBE repeated the main sites as single points on r²SCAN's structures, at 350 and 350 eV. The structures were scaled by 0.989 for PBEsol and 1.017 for RPBE, which brings the pure host to that functional's own volume. There is no spin–orbit coupling, and no vibration or temperature. Neighbours are listed out to 3.56 Å, or to 1.22 times the nearest one's distance if that is more. The clean fault's and the perfect crystal's values are from smaller cells, with their own meshes and cutoffs.", "known_errors": "No segregation energy has been checked directly. The changes that they imply in an intrinsic fault's energy missed their check against four measured alloys of Cu and Ag, with 5 to 10% of solute: all fell, as measured, but the median error was 75% (8 mJ/m²), and the three of Cu fell too far. Wider or longer cells, or denser k-meshes, moved the energies of ten substitutional solutes in nonmagnetic elemental metals by 0.005 eV (5%) on average, and at most by 0.02. Larger cells weren't tried in compounds. A search with three times the starts and no symmetry changed one of 13 cases drawn at random, none of them an interstitial, by over 0.01 eV. That was Ni in TiN, by 0.06, which can leave its site in several directions. A metal's expansion is an estimate, corrected by the finer mesh's stress and a guessed stiffness, and can differ by 0.05 Å from its relaxed structure's. Any checks and tests that are quoted were made in another program, our DFT code, on like cells. On six nonmagnetic solutes in metals, the two programs' segregation energies differed on average by 0.005 eV (6%) in r²SCAN, and 0.006 (9%) in PBEsol and RPBE.", "segregation_energy_on_the_site_nearest_the_fault's_middle_eV": {"r2SCAN": -0.104, "PBEsol": -0.132, "RPBE": -0.087}, "agreement": "The methods agree on the sign. They span 0.045, or 42% of their mean size.", "sites": [{"height_ang": -1.2, "segregation_energy_eV": {"r2SCAN": -0.104, "PBEsol": -0.132, "RPBE": -0.087}, "r2SCAN": {"without_the_guest": {"stacking": "hexagonal", "neighbours_ang": "6 Au at 2.918, 3 Au at 2.926, 3 Au at 2.936"}, "neighbours_ang": "6 Au at 2.984, 3 Au at 3.013, 3 Au at 3.024", "move_off_the_site_ang": 0.02, "bader_charge_e": 0.7, "segregation_on_the_coarser_mesh_eV": -0.151}}, {"height_ang": -3.59, "segregation_energy_eV": {"r2SCAN": -0.041, "PBEsol": -0.061, "RPBE": -0.032}, "r2SCAN": {"without_the_guest": {"stacking": "cubic", "neighbours_ang": "9 Au at 2.918, 3 Au at 2.926"}, "neighbours_ang": "6 Au at 2.980, 3 Au at 3.007, 3 Au at 3.018", "move_off_the_site_ang": 0.02, "bader_charge_e": 0.7, "segregation_on_the_coarser_mesh_eV": -0.061}}, {"height_ang": -5.98, "segregation_energy_eV": {"r2SCAN": -0.005}, "r2SCAN": {"without_the_guest": {"stacking": "cubic", "neighbours_ang": "12 Au at 2.918"}, "neighbours_ang": "6 Au at 2.979, 6 Au at 3.009", "move_off_the_site_ang": 0.0, "bader_charge_e": 0.7, "segregation_on_the_coarser_mesh_eV": -0.016}}, {"height_ang": -10.74, "segregation_energy_eV": {"r2SCAN": 0.0}, "r2SCAN": {"without_the_guest": {"stacking": "cubic", "neighbours_ang": "12 Au at 2.918"}, "neighbours_ang": "6 Au at 2.978, 6 Au at 3.013", "move_off_the_site_ang": 0.0, "bader_charge_e": 0.7, "segregation_on_the_coarser_mesh_eV": -0.002}}, {"height_ang": -13.13, "role": "the reference", "stands_at_eV": 0.0, "r2SCAN": {"without_the_guest": {"stacking": "cubic", "neighbours_ang": "12 Au at 2.918"}, "neighbours_ang": "6 Au at 2.978, 6 Au at 3.014", "move_off_the_site_ang": 0.0, "bader_charge_e": 0.7}}], "change_in_the_fault's_energy_for_each_percent_of_those_sites_mJ_per_m2": {"about": "It's an estimate for dilute guests spread at random, with no segregation. One part sums the energies on the 6 atomic planes of Au nearest the fault, and is uncertain by about 0.7, from the reference alone. The other is from the fault's own stress, as each per cent changes the lattice by +0.192%, taken as alike along all axes.", "r2SCAN": -3.4, "its_parts": {"from_the_sites": -6.5, "from_the_lattice": 3.1}}, "relaxation_volume_at_the_reference_from_the_cell's_pressure_r2SCAN_ang3": 10.1, "clean_fault_r2SCAN": {"energy_mJ_per_m2": 30.9, "expansion_along_the_normal_ang": 0.04, "volume_for_each_site_ang3": 17.6}, "perfect_crystal_r2SCAN": {"space_group": "Fm-3m (225)", "unstrained_cell_to_which_the_indices_refer": {"a_ang": 4.127, "b_ang": 4.127, "c_ang": 4.127, "alpha": 90.0, "beta": 90.0, "gamma": 90.0}, "bulk_modulus_at_fixed_shape_and_sites_GPa": 155}, "structures_r2SCAN": {"about": "The atoms are those nearest the guest, in Å from it, with z along the fault's normal.", "cell_ang": [[8.754, -5.054, 0.0], [0.0, 10.108, 0.0], [0.0, 0.0, 26.255]], "at_a_height_of_-1.2_ang": ["Pb 0.000 0.000 0.000", "Au 1.511 2.573 -0.020", "Au 2.984 0.022 -0.020", "Au -1.473 -2.595 -0.020", "Au 1.473 -2.595 -0.020", "Au -2.984 0.022 -0.020", "Au -1.511 2.573 -0.020", "Au 1.499 0.866 2.466", "Au 0.000 -1.731 2.466", "Au -1.499 0.866 2.466", "Au 1.491 0.861 -2.486", "Au 0.000 -1.722 -2.486", "Au -1.491 0.861 -2.486", "Au -2.892 -1.670 2.392", "Au 2.892 -1.670 2.392", "Au 0.000 3.340 2.392", "Au -2.894 -1.671 -2.416", "Au 2.894 -1.671 -2.416", "Au 0.000 3.342 -2.416", "Au 0.000 0.000 4.807", "Au -4.356 -2.515 -0.022", "Au 0.000 5.030 -0.022", "Au 4.356 -2.515 -0.022", "Au 1.455 -4.237 2.407", "Au -2.942 3.378 2.407", "Au 1.453 -4.235 -2.438", "Au -2.941 3.376 -2.438", "Au -1.460 -0.843 -4.834", "Au 0.000 1.686 -4.834", "Au 1.460 -0.843 -4.834"], "at_the_reference": ["Pb 0.000 0.000 0.000", "Au 1.489 2.579 0.000", "Au 2.978 0.000 0.000", "Au -1.489 -2.579 0.000", "Au 1.489 -2.579 0.000", "Au -2.978 0.000 0.000", "Au -1.489 2.579 0.000", "Au 1.494 0.863 -2.471", "Au -1.494 -0.863 2.471", "Au 1.494 -0.863 2.471", "Au 0.000 -1.726 -2.471", "Au 0.000 1.726 2.471", "Au -1.494 0.863 -2.471", "Au 2.899 1.674 2.391", "Au -2.899 -1.674 -2.391", "Au 0.000 -3.347 2.391", "Au 2.899 -1.674 -2.391", "Au -2.899 1.674 2.391", "Au 0.000 3.347 -2.391", "Au -4.377 -2.527 0.000", "Au 0.000 5.054 0.000", "Au -4.377 2.527 0.000", "Au 2.938 -3.376 2.409", "Au 1.455 -4.232 -2.409", "Au -1.455 4.232 2.409", "Au -2.938 3.376 -2.409", "Au 1.461 0.844 4.811", "Au -1.461 -0.844 -4.811", "Au 0.000 -1.687 4.811", "Au 1.461 -0.844 -4.811"]}, "run_times": ["r²SCAN relaxation of the perfect crystal, in VASP (1 atoms): 424 s on 16 vCPUs (AMD EPYC).", "r²SCAN relaxation of a fault, with single points of it and of the perfect crystal, in VASP (11 atoms): 1,993 s on 32 vCPUs (AMD EPYC).", "a search of a guest's sites and forms on the learned potential PET-MAD (132 atoms): 61 s on 16 vCPUs (AMD EPYC).", "r²SCAN runs of the wide cell without a guest, in VASP, 2 runs (132 atoms): 3,055 to 7,513 s each on 32 vCPUs (AMD EPYC).", "r²SCAN relaxation and single point of a guest at one site, in VASP, 5 runs (132 atoms): 8,093 to 9,784 s each on 32 vCPUs (AMD EPYC).", "PBEsol search for the perfect crystal's volume, in VASP (1 atoms): 59 s on 16 vCPUs (Intel Xeon).", "PBEsol single points on r²SCAN's structures, in VASP, 3 runs (132 atoms): 2,988 to 4,080 s each on 32 vCPUs (AMD EPYC).", "RPBE search for the perfect crystal's volume, in VASP (1 atoms): 77 s on 16 vCPUs (Intel Xeon).", "RPBE single points on r²SCAN's structures, in VASP, 3 runs (132 atoms): 3,411 to 4,583 s each on 32 vCPUs (AMD EPYC)."]}